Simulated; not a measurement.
{"property": "adsorption energy beyond DFT", "adsorbate": "AlMe2Cl", "adsorbate_name": "chlorodimethylaluminium", "adsorbate_formula": "C2H6AlCl", "surface": "α-cristobalite SiO₂(101) with 4.9 single silanols per nm²", "series": ["Adsorption of the methylaluminium chlorides on α-cristobalite SiO₂(101) with 4.9 single silanols per nm², changing the number of Cl", "Adsorption of compounds of Al on α-cristobalite SiO₂(101) with 4.9 single silanols per nm², changing the ligands", "Adsorption of the compounds MMe2Cl on α-cristobalite SiO₂(101) with 4.9 single silanols per nm², changing the central atom M", "Adsorption of AlMe2Cl on hydroxylated crystalline oxides, changing the oxide", "Adsorption of AlMe2Cl on hydroxylated SiO₂, changing its form and face", "Adsorption of AlMe2Cl on the metals, nitrides and oxides that meet in selective deposition, changing the surface", "Adsorption of AlMe2Cl on α-cristobalite SiO₂(101), changing how the surface is ended"], "definition": "The energy of the slab with one adsorbate, less those of the relaxed clean slab and the free adsorbate, so that a negative one means binding. It has no zero-point, thermal or spin–orbit term.", "slab": "The slab was cut from the bulk crystal, with two sheets of tetrahedra. Its lowest layers are held at the bulk's places, and their cut bonds are capped with H. Its top was annealed with the learned potential PET-MAD-S 1.6, and r²SCAN+rVV10 then chose among several forms. Its cell has 64 O, 32 Si and 16 H, and one adsorbate on one side, which is 0.61 per nm².", "structures": "A value beyond DFT is from single points on r²SCAN+rVV10's lattice and structures, and not at its own minimum. The structure with the adsorbate is the lowest found in which it stays whole, from poses that learned potentials proposed. Its Al is bonded to 1 O of the surface. It accepts 2 hydrogen bonds.", "methods": {"RPA": "Exact exchange and the RPA's correlation on PBEsol's orbitals, with PAW, cutoffs of 570 eV for the orbitals and 200 eV for the response, and the DFT code's own corrections for that cutoff and for the mesh. It takes the whole slab, without spin, in a cell 24 Å high, with the Γ point, and the free adsorbate in a box. rSE adds renormalised single excitations.", "CCSD(T)-corrected": "The slab's value in RPA+rSE, plus CCSD(T)'s less RPA+rSE's on the slab's atoms that lie round the adsorbate, which are cut alike from the clean slab. With H on their 12 cut bonds they make the cluster H16O13Si8. CCSD(T) is MP2, extrapolated from triple- and quadruple-zeta sets with half of the counterpoise correction, plus its difference from MP2 in the smaller set, with frozen cores, frozen natural orbitals and a tolerance of 1 meV. The sets are correlation-consistent, with diffuse functions on Cl and O. The cluster's RPA is extrapolated like its MP2, and its functionals take the larger set.", "the functionals": "Plane-wave PAW DFT, with a dipole correction and Gaussian smearing of 0.01 eV, extrapolated to none. r²SCAN+rVV10 relaxed the slabs at a cutoff of 570 eV with the Γ point. rev-vdW-DF2, RPBE-D3, HSE06-D3 and ωB97M-V are self-consistent single points on those structures, at 510 eV (570 for ωB97M-V). D3 is the dftd3 library's, with zero damping for RPBE and Becke–Johnson damping for HSE06. The free adsorbate is in a box, at Γ, relaxed from a conformer that the learned potential OrbMol chose. The DFT code's cutoffs are the middle of a smooth edge, and its single points have its search for lower electronic states. The slab's runs have no spin, and that with the adsorbate was tested for a magnetic state."}, "known_errors": {"beyond DFT": "This sort of face and adsorbate is unchecked against measurements. Against 14 measured energies of small molecules on hydroxylated silica, CCSD(T)-corrected erred by 0.43 eV (79%) on average, nearly all by binding too strongly, which missed our marks; r²SCAN+rVV10 erred by 0.51 eV (95%) in the same cases. All but one set a powder against the best site of one patch of glass, which is a hollow or a strained Si. In tests of convergence alone, a finer mesh or a higher response cutoff moved the RPA by 0.01 eV (1%) on average. A larger cluster moved the corrected value by 0.01 eV (1%). It also keeps the difference between RPA+rSE in plane waves and in Gaussians, which was 0.02 eV (2%) on average and 0.09 eV at most.", "the functionals": "Against 14 measured energies of small molecules on hydroxylated silica, r²SCAN+rVV10 failed our check. It missed them by 0.51 eV on average (95% of their mean), mostly binding too strongly, and changes between like cases by 0.30 eV (326%). The other methods' errors in the energies were 83% in rev-vdW-DF2, 78% in RPBE-D3, 101% in HSE06-D3 and 93% in ωB97M-V. All but one of those cases set a powder against the best site of a small patch of glass, which has deep hollows and strained Si. They leave out additions across a Si–O bond, by a rule made after the first results. On quartz, the one crystal, r²SCAN+rVV10's error was 5%. None of those adsorbates had Al or Cl. In 76 adsorptions of molecules on silicon and, less often, its oxide and nitride, mostly weak ones, the mean differences from our values corrected to CCSD(T) were 8% (0.05 eV) for r²SCAN+rVV10, 10% for rev-vdW-DF2, 12% for ωB97M-V, 15% for RPBE-D3 and 17% for HSE06-D3. In 70 random cases, two searches that were at least as thorough as this one differed by over 0.05 eV in five (by up to 1.2 eV, or about 50%), and in a sixth only one of them found a minimum with the molecule whole. So a lower structure is missed in a few per cent or more. In 25 cases, 1.3 to 2 times the area moved the energy by 0.02 eV on average (1%), and 0.19 at most. In 27 cases on nine crystalline faces, a slab half as thick again moved it by 0.01 eV on average (1%) and 0.08 at most, but on rutile TiO₂(110) the thickness moved it by up to 0.3 eV (12%)."}, "notes": ["The energies count from a single molecule, but its vapour can be largely dimers or larger clusters, from which it would bind less strongly."], "adsorption_energy_eV": {"CCSD(T)-corrected": -1.36, "RPA+rSE": -1.35, "RPA": -1.23, "r²SCAN+rVV10": -1.45, "rev-vdW-DF2": -1.26, "RPBE-D3": -1.13, "HSE06-D3": -1.47, "ωB97M-V": -1.39}, "agreement": "All the methods agree on the sign.", "by_how_much_each_binds_more_than_that_CCSD(T)_value_percent": {"RPA+rSE": -1, "RPA": -10, "r²SCAN+rVV10": 7, "rev-vdW-DF2": -7, "RPBE-D3": -17, "HSE06-D3": 8, "ωB97M-V": 2}, "parts_of_RPA+rSE_eV": {"without_correlation": -0.53, "RPA_correlation": -0.7, "single_excitations": -0.12}, "the_cluster": {"adsorption_energy_on_it_alone_eV": {"r²SCAN+rVV10": -1.54, "ωB97M-V": -1.47, "Hartree–Fock": -0.82, "MP2": -1.46, "RPA": -1.3, "RPA+rSE": -1.44, "CCSD(T)": -1.45}, "the_slab's_CCSD(T)_value_with_r²SCAN+rVV10_in_place_of_RPA+rSE_eV": -1.36, "whole_counterpoise_correction_of_extrapolated_MP2_eV": 0.019, "largest_T1_diagnostic": 0.012, "structure": {"about": "In Å, with z along the outward normal. The cluster's last 12 H are its caps.", "adsorbate": ["Al 0.00 0.00 0.00", "C 1.58 -0.14 1.11", "H 1.34 -0.15 2.18", "H 2.27 0.69 0.95", "H 2.14 -1.06 0.91", "C -1.13 1.59 -0.19", "H -0.60 2.44 -0.62", "H -1.56 1.91 0.76", "H -1.94 1.29 -0.86", "Cl -1.25 -1.83 0.10"], "cluster": ["O -2.67 0.07 -4.59", "O 1.12 -3.13 -4.72", "Si -1.86 1.46 -4.58", "Si 1.93 -1.73 -4.66", "O -2.82 2.69 -4.18", "O 0.89 -0.52 -4.36", "Si -2.50 -3.95 -4.06", "Si 2.98 2.45 -4.03", "O -1.01 -4.57 -3.92", "O -2.37 -2.40 -3.63", "Si -3.24 -1.03 -3.53", "Si 0.49 -4.10 -3.59", "O -0.65 1.41 -3.49", "Si -3.09 3.87 -3.10", "Si 0.71 0.60 -3.23", "O -1.82 4.87 -3.04", "O 1.94 1.62 -3.09", "O -3.14 -0.40 -2.05", "O 0.58 -3.18 -2.23", "H -2.75 -0.93 -1.34", "H -0.01 -3.34 -1.48", "O -3.48 3.29 -1.64", "O 0.58 -0.29 -1.81", "H -2.82 2.81 -1.12", "H 0.68 -1.26 -1.98", "H -1.28 1.69 -5.93", "H 2.54 -1.45 -5.98", "H 2.95 -1.72 -3.58", "H -2.97 -4.10 -5.46", "H -3.41 -4.70 -3.16", "H 2.51 2.27 -5.43", "H 4.34 1.90 -3.82", "H 3.03 3.88 -3.64", "H -4.62 -1.41 -3.91", "H 1.28 -5.35 -3.53", "H -4.30 4.63 -3.51", "H -1.21 5.35 -3.61"]}}, "run_times": ["r²SCAN+rVV10 and ωB97M-V on capped clusters or the free adsorbate, in a quadruple-zeta basis, in the DFT code (47 atoms): 12 s on one H100.", "r²SCAN+rVV10 and ωB97M-V on capped clusters or the free adsorbate, in a quadruple-zeta basis, in the DFT code (10 atoms): 6 s on 16 vCPUs (AMD EPYC).", "MP2 on capped clusters or the adsorbate, in triple- and quadruple-zeta bases, in the DFT code (47 atoms): 167 s on one H200.", "MP2 on capped clusters or the adsorbate, in triple- and quadruple-zeta bases, in the DFT code (10 atoms): 7 s on 16 vCPUs (AMD EPYC).", "the RPA on PBEsol's orbitals, for capped clusters or the adsorbate, in triple- and quadruple-zeta bases, in the DFT code (47 atoms): 156 s on one H200.", "the RPA on PBEsol's orbitals, for capped clusters or the adsorbate, in triple- and quadruple-zeta bases, in the DFT code (10 atoms): 7 s on 16 vCPUs (AMD EPYC).", "CCSD(T) on capped clusters or the free adsorbate, in a triple-zeta basis, in the DFT code (47 atoms): 38 s on one H200.", "CCSD(T) on capped clusters or the free adsorbate, in a triple-zeta basis, in the DFT code (10 atoms): 6 s on 16 vCPUs (AMD EPYC).", "the RPA on PBEsol's orbitals, in the DFT code, 2 runs (112 to 122 atoms): 93 to 104 s each on one H200.", "the RPA on PBEsol's orbitals, for the free adsorbate, in the DFT code (10 atoms): 28 s on one H100."]}